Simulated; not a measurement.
{"formula": "Cr3AlB4", "space_group": "Pmmm", "property": "electron–phonon coupling and superconductivity", "method": {"name": "An attempt at harmonic phonons and their coupling to the electrons by linear response in r²SCAN, without spin–orbit coupling, and then at the isotropic Eliashberg equations, with an assumed μ* of 0.13, the conventional value (arXiv:cond-mat/9604124), which we take at the phonons' root mean square energy", "program": "dft", "known_error": "In our tests on 39 superconductors it gave 0.3 to 5.5 times the measured transition temperature, and typically 1.3 times, on 20 its λ was typically 1.5 times the value inferred from experiment, and a few metals that hardly superconduct, or don't, got transitions of up to 12 K."}, "notes": ["In our test, V and two compounds of Ni got three to five times their measured transitions, and other crystals that are rich in V, Cr or Ni may too.", "The remaining notes are on the crystal's structure and ground state.", "r²SCAN can give a metal moments that are too large, or that the real one lacks, and can choose the wrong order."], "caution": "Some of these results are doubtful; see the notes after them.", "values": {"electron_phonon_coupling_lambda": null, "superconducting_temperature_K": null}, "structure": {"cell": {"a": 2.971, "b": 2.923, "c": 8.041}, "sites": [["Cr", "1a", 0, 0, 0], ["Cr", "2r", 0, 0.5, 0.2988], ["Al", "1d", 0.5, 0, 0.5], ["B", "2s", 0.5, 0, 0.2226], ["B", "2t", 0.5, 0.5, 0.1075]], "relaxed_in": "r²SCAN", "starting_structure": "a measured one from the Crystallography Open Database"}, "ground_state": {"method": "r²SCAN", "program": "dft", "energy_above_hull_meV_per_atom": 0, "magnetic_order": "antiferromagnetic", "kind_of_order_is_decided_in_this_method": false}, "notes_on_the_results": {"notes": ["No value is given. The ground state has moments, which a run in PBEsol didn't keep, and this calculation is of the crystal without them.", "The run's numbers follow all the same. They may be far off.", "The DFT code relaxed the crystal again in r²SCAN, where its volume is 1.8% smaller. Linear response gave its harmonic phonons and their coupling to the electrons, on a mesh that stands for a supercell 12 Å wide. The electrons' smearing of 0.4 eV, with which the phonons were calculated, can hide a weak charge-density wave. For the sums over the Fermi surface, the phonons and their coupling were interpolated onto a much denser mesh.", "Coupling: λ = 0.38, with 0.43 states per eV per atom at r²SCAN's Fermi level. The density of states is averaged over much less than 0.1 eV, and a mean over that range differs from it. The phonons that couple have a logarithmic mean of 27.0 meV and a root mean square of 37.2 meV, so λ⟨ω²⟩ = 529 meV². That product goes inversely as the mass of the atoms that move, so it weighs light atoms most, and compares the strength of scattering only between crystals of like masses. The highest phonon is 121.2 meV.", "Phonons under 25.0 meV give half of λ. By wavevector, the 20% of the zone that couples most strongly gives half. The three lowest of the 24 branches give 62%. By the atoms that move, Cr gives 0.30, Al gives 0.03 and B gives 0.05.", "Transition: the isotropic Eliashberg equations give 0.34 K with an assumed repulsion of μ* = 0.13 at the phonons' root mean square energy, 0.87 K with 0.10 and none down to 0.1 K with 0.16. McMillan's formula gives 0.38 K, and Allen and Dynes's 0.39 K.", "The anisotropic equations, which let the gap vary over the Fermi surface as it can in a clean crystal, and follow the density of states away from the Fermi level, give 3.8 K. At a quarter of that temperature, the middle 90% of the states at the Fermi level have gaps of 0.01 to 0.74 meV, a spread of 236% of their mean.", "The coupling makes the electrons 1 + λ = 1.38 times as heavy, and with that their heat capacity over the temperature is γ = 11.25 mJ/(mol K²) per formula unit. The bands alone give a plasma energy of E = 2.9 eV and a Fermi speed of v = 0.26 × 10⁶ m/s, in the mean over directions. Without defects, the London penetration depth is then ħc√(1 + λ)/E = 79 nm. Mitrović's fit gives a superconducting gap of Δ = 0.0514 meV for the isotropic transition, and so a coherence length of ħv/(πΔ(1 + λ)) = 755 nm.", "With an eighth of the points on the mesh for the Fermi surface, λ comes out within 1%, and the transition within 0.1 K. The full mesh's density of states is within 3% of the converged one. The phonons' own mesh wasn't refined. At q = (0, 0, 0.5), q = (0, 0.5, 0), q = (0, 0.5, 0.5), q = (0.5, 0, 0), q = (0.5, 0, 0.5) and q = (0.5, 0.5, 0) in the reciprocal axes of the cell that is given, where a distortion would double the primitive cell, the phonons are merely interpolated, so an instability there could be missed.", "The remaining notes are on the crystal's structure and ground state.", "The magnetic order is undecided, since the lowest states are too close to rank with confidence.", "In its magnetic order, a distortion shifts atoms by up to 0.02 Å, which is averaged out in the structure that is given."]}, "run_times": {"this_property": ["r²SCAN single point, 2 runs (8 atoms): 6 s (128 k-points) and 24 s (1,260 k-points) on 4 vCPUs.", "r²SCAN relaxation (8 atoms, 540 k-points, 6 steps): 8 s on 16 vCPUs (AMD EPYC).", "r²SCAN DFPT electron–phonon coupling with its ground state, Boltzmann resistivity and Eliashberg equations (8 atoms, 486 k-points, 18-point q-mesh, 9,216-point fine k- and q-mesh): 75 min on 60 vCPUs (Intel Xeon).", "Together these used 75 vCPU-hours."]}}